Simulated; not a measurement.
{"formula": "La3Co2Ge4", "space_group": "C2/m", "property": "electric field gradients and quadrupole couplings", "method": {"name": "r²SCAN", "program": "dft", "known_error": "In our tests on 74 crystals, none a known magnet or with a U, 83 quadrupole couplings lay typically 10% from the measured ones, but small ones can be far off, and in four salts with nearly degenerate d orbitals Fe's Mössbauer splittings were mostly 1.6 to 3 times too large."}, "notes": ["The gradients are for atoms at rest. Vzz is the tensor's principal value of largest size. A coupling is the size of eQVzz/h, for the isotope's tabulated quadrupole moment Q (Stone, IAEA, INDC(NDS)-0833, 2021). A site's number counts its element's sites in the structure's order.", "At La1, La2, Ge1 and Ge2, a coarser mesh of k-points may change the gradient by up to a quarter, or by 0.04 × 10²¹ V/m² where it is small.", "The gradients are those of the magnetic state, whose order, uneven filling of the orbitals or slight distortion can give a site a gradient or an asymmetry that the structure's symmetry forbids. Where it makes a site's atoms differ, the largest is given. An NQR line leaves out the hyperfine field of that order, which would split it.", "The remaining notes are on the crystal's structure and ground state.", "r²SCAN puts the magnetic metals Cr, Fe and Co too low in energy beside many of their compounds, so one that has been made can seem unstable, most of all where that element is among its competing phases.", "r²SCAN can give a metal moments that are too large, or that the real one lacks, and can choose the wrong order."], "caution": "Some of these results are doubtful; see the notes after them.", "values": {"sites": {"La1": {"Vzz_1e21_V_per_m2": -6.12, "asymmetry": 0.67, "isotope": "139La", "quadrupole_coupling_size_MHz": 30.5, "highest_NQR_line_MHz": 6.22}, "La2": {"Vzz_1e21_V_per_m2": -5.2, "asymmetry": 0.11, "isotope": "139La", "quadrupole_coupling_size_MHz": 25.9, "highest_NQR_line_MHz": 5.55}, "Co": {"Vzz_1e21_V_per_m2": -8.47, "asymmetry": 0.73, "Vzz_axis": "towards a neighbouring Ge", "isotope": "59Co", "quadrupole_coupling_size_MHz": 86.0, "highest_NQR_line_MHz": 17.4}, "Ge1": {"Vzz_1e21_V_per_m2": 10.3, "asymmetry": 0.95, "isotope": "73Ge", "quadrupole_coupling_size_MHz": 48.8, "highest_NQR_line_MHz": 7.51}, "Ge2": {"Vzz_1e21_V_per_m2": 10.5, "asymmetry": 0.58, "isotope": "73Ge", "quadrupole_coupling_size_MHz": 49.9, "highest_NQR_line_MHz": 8.09}}}, "structure": {"cell": {"a": 11.419, "b": 4.222, "c": 8.473, "beta": 99.03}, "sites": [["La", "2a", 0, 0, 0], ["La", "4i", 0.3455, 0, 0.339], ["Co", "4i", 0.396, 0, 0.7216], ["Ge", "4i", 0.0624, 0, 0.3777], ["Ge", "4i", 0.2792, 0, 0.9254]], "relaxed_in": "r²SCAN", "starting_structure": "a calculated one from the Alexandria database"}, "ground_state": {"method": "r²SCAN", "program": "dft", "energy_above_hull_meV_per_atom": 44, "magnetic_order": "antiferromagnetic"}, "notes_on_the_results": {"notes": ["By Löwdin's projections, Co's d orbitals hold 7.81 electrons, and dxy + dx²−y² − (dxz + dyz)/2 − dz² is −0.22, with z along the axis of Vzz. These counts move charge from anions to cations, so they compare only between sites with like neighbours, and to about 0.03 electron. A positive imbalance makes Vzz more positive, but uneven p orbitals, which aren't counted, often outweigh it.", "Where the asymmetry is near 1, Vzz's sign and axis say little.", "The remaining notes are on the crystal's structure and ground state.", "Another structure of this formula, one built by analogy in space group C2/m too but with its atoms arranged differently, lies 10 meV per atom below the crystal.", "A non-collinear magnetic order, of which none was calculated, is likely to be lower.", "In its magnetic order, a distortion strains the crystal by up to 0.3% and shifts atoms by up to 0.03 Å, which is averaged out in the structure that is given."]}, "run_times": {"this_property": ["r²SCAN single point with electric field gradients, 2 runs (18 atoms, spin-polarised): 2.2 min (240 k-points) and 5.2 min (528 k-points) on 16 vCPUs (AMD EPYC).", "r²SCAN single point (18 atoms, 240 k-points, spin-polarised): 3.2 min on 16 vCPUs (AMD EPYC).", "Together these used 2.8 vCPU-hours."]}}